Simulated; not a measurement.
{"formula": "Cs2AuBr", "space_group": "P4/mmm", "property": "refractive index and optical absorption", "method": {"name": "r²SCAN with spin–orbit coupling, by independent particles, with the shift that would give HSE06's gap without the coupling, and without excitons, local fields or phonons", "program": "dft", "known_error": "In our tests it missed 15 measured gaps of compounds of Tl, Pb or Bi by 0.4 eV on average, mostly too low, and eight refractive indices were 4% too high."}, "notes": ["Each transition is smeared by 0.1 eV, which limits how well an onset is placed.", "The onsets share the error of HSE06's gap. In our tests on 150 semiconductors to which it gave 1 to 4 eV, HSE06 missed the measured gap by 0.3 eV on average, and was up to about 1 eV too narrow in ionic ones.", "The remaining notes are on the crystal's structure and ground state.", "In our tests on compounds of Rh, Ir, Pd, Pt or Au with oxygen or a halogen, the gap in r²SCAN+rVV10 was typically 30 to 50% narrower than HSE06's, which may itself be too wide."], "values": {"refractive_index_at_long_wavelengths": 2.1, "electronic_permittivity": 4.4, "refractive_index_at_589_nm": 2.26, "refractive_index_at_589_nm_by_polarisation": {"across c": 2.29, "along c": 2.18}, "birefringence_at_long_wavelengths": 0.051, "birefringence_at_589_nm": 0.113, "abbe_number": 7.4, "onset_of_direct_absorption_at_1_per_μm_eV": 2.89, "onset_above_band_gap_eV": 0.26, "onset_of_direct_absorption_at_10_per_μm_eV": 3.23, "direct_absorption_at_589_nm_per_μm": 0, "efficiency_of_an_ideal_solar_cell_0.5_μm_thick_by_direct_absorption_percent": 5.3}, "structure": {"cell": {"a": 4.22, "c": 8.521}, "sites": [["Cs", "2g", 0, 0, 0.2508], ["Au", "1c", 0.5, 0.5, 0], ["Br", "1d", 0.5, 0.5, 0.5]], "relaxed_in": "r²SCAN+rVV10", "starting_structure": "a calculated one from the Alexandria database"}, "ground_state": {"method": "r²SCAN+rVV10", "program": "dft", "energy_above_hull_meV_per_atom": 9, "magnetic_order": "none"}, "notes_on_the_results": {"notes": ["Every transition is moved up by 0.10 eV, which without the coupling would make the least direct gap 3.20 eV, as in HSE06. The coupling narrows r²SCAN's least direct gap by 0.36 eV, to 2.74 eV, which the shift makes 2.84 eV. It narrows r²SCAN's band gap by 0.04 eV, and the same change turns the 2.67 eV in HSE06 into 2.63 eV.", "Some polarisation reaches 1 per μm at 2.87 eV, and at 2.99 eV all of them do, a spread of 0.12 eV. By axis, it is first reached at 2.87 eV across c and 2.99 eV along c.", "Up to 10 eV, the mean ε₂, smoothed by 0.1 eV, has peaks of 6.0 at 3.5 eV, 4.6 at 5.0 eV and 2.3 at 9.7 eV.", "Sunlight (AM1.5G) offers 4.7 mA/cm² above the band gap of 2.63 eV, of which a film 500 nm thick on a mirror, with no reflection at its front, absorbs 2.5 by direct transitions. With only the radiative loss of a perfect absorber with that gap, a film's efficiency would be 5.3%.", "Without the coupling, by the same functional and shift, absorption would reach 1 per μm at 3.20 eV, which is 0.53 eV above its band gap of 2.67 eV; the spread between polarisations would be 0.10 eV; the index at 589 nm would be 2.23; the Abbe number would be 8.6; a film's efficiency would be 2.2%."]}, "run_times": {"this_property": ["r²SCAN single point, 2 runs (4 atoms): 6 s (64 k-points) and 8 s (294 k-points) on 4 vCPUs.", "r²SCAN single point with band energies, 3 runs (4 atoms, 64 k-points): from 5 s (bands at 7 k-points) to 8 s (bands at 20 k-points) on 4 vCPUs (Intel Xeon), summing to 21 s.", "HSE06 single point with band energies (4 atoms, 64 k-points, bands at 1 k-point): 9 s on 16 vCPUs (AMD EPYC).", "r²SCAN+SOC single point with band energies (4 atoms, 64 k-points, with a search for the band edges over many further k-points): 5 s on 16 vCPUs (Intel Xeon).", "r²SCAN+SOC single point with independent-particle optics (4 atoms, 144 k-points, 18,000-point k-mesh for the optics, 98 bands): 4.3 min on 16 vCPUs (AMD EPYC).", "r²SCAN single point with independent-particle optics (4 atoms, 144 k-points, 18,000-point k-mesh for the optics, 49 bands): 59 s on 16 vCPUs (Intel Xeon).", "r²SCAN single point with independent-particle optics (4 atoms, 100 k-points, 50-point k-mesh for the optics, 49 bands, k·p interpolation between the k-points): 17 s on 4 vCPUs (AMD EPYC).", "Together these used 92 vCPU-minutes."]}}